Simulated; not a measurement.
{"formula": "YNi4Sn6", "space_group": "I-42m", "property": "Mössbauer parameters", "of": {"nucleus": "119Sn"}, "method": {"name": "r²SCAN", "program": "dft", "known_error": "In our tests its isomer shifts missed 27 measured ones by 0.12 mm/s on average, and its splittings were typically a quarter off, and too large for tin(II)."}, "notes": ["The parameters are for atoms at rest. Velocities are for the γ ray of 23.87 keV. The splitting has the sign of eQVzz, for the excited level's tabulated quadrupole moment Q of −132 mb (Stone, IAEA, INDC(NDS)-0833, 2021). A site's number counts its element's sites in the structure's order.", "The isomer shift is against CaSnO₃ or SnO₂, from the density at the nucleus by a straight line that is fitted to the measured shifts of 27 sites. How well it ranks similar crystals hasn't been tested.", "Spin–orbit coupling is left out, which can move the gradients at and beside Sn. In our tests it moved some heavy elements' by next to nothing, and Bi's in Bi₂Se₃ by over half."], "values": {"sites": {"Sn1": {"isomer_shift_mm_per_s": 1.83, "quadrupole_splitting_mm_per_s": -1.7, "Vzz_1e21_V_per_m2": 20.5, "asymmetry": 0.02, "Vzz_axis": "along c"}, "Sn2": {"isomer_shift_mm_per_s": 2.06, "quadrupole_splitting_mm_per_s": 1.56, "Vzz_1e21_V_per_m2": -18.0, "asymmetry": 0.52, "Vzz_axis": "at 18° to its shortest bond (to Ni)"}}, "mean_isomer_shift_mm_per_s": 1.98}, "structure": {"cell": {"a": 6.764, "c": 9.324}, "sites": [["Y", "2a", 0, 0, 0], ["Ni", "8i", 0.1766, 0.1766, 0.4284], ["Sn", "4c", 0, 0.5, 0], ["Sn", "8i", 0.1729, 0.1729, 0.7073]], "relaxed_in": "r²SCAN", "starting_structure": "a guess, made by putting other elements into a structure that a learned potential had relaxed, and scaling its cell"}, "ground_state": {"method": "r²SCAN", "program": "dft", "energy_above_hull_meV_per_atom": 89, "magnetic_order": "none"}, "notes_on_the_results": {"notes": ["By Löwdin's projections, Sn1's valence shell holds 1.44 s and 2.82 p electrons, of which the p orbital along the axis of Vzz holds 0.78 electrons, and the two across it 1.02 each on average; Sn2's valence shell holds 1.51 s and 2.76 p electrons, of which the p orbital along the axis of Vzz holds 1.05 electrons, and the two across it 0.85 each on average. These counts move charge from anions to cations, so they compare only between sites with like neighbours, and to about 0.03 electron. In our tests such counts followed large changes of a gradient, but not always those of about 10%. In a few test crystals an s electron was worth about +3.6 mm/s of shift, and a p electron −0.4."]}, "run_times": {"this_property": ["r²SCAN single point with electric field gradients (11 atoms, 10×10×10 k-mesh): 18 s on 16 vCPUs (AMD EPYC).", "r²SCAN single point with electric field gradients (11 atoms, 432 k-points): 26 s on 4 vCPUs (AMD EPYC).", "r²SCAN single point (11 atoms, 432 k-points): 36 s on 4 vCPUs (AMD EPYC).", "Together these used 8.9 vCPU-minutes."]}}